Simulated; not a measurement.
{"material": "amorphous Si₈₃Zr₁₇ oxynitride with 75% N", "family": "silicate glasses and oxynitrides", "design": {"base": "Si", "second": "Zr", "second_percent": 17, "third": null, "third_percent": 0, "fourth": null, "fourth_percent": 0, "nitrogen": 75}, "nominal_atomic_percent": {"N": 44.44, "O": 14.81, "Si": 33.81, "Zr": 6.93}, "method": "One cell of this glass, which learned potentials quenched from the melt and DFT then relaxed. One cell's values scatter about the glass's. Springs kept the hot anions from pairing. So fast a quench leaves more disorder than a real glass has, and the composition may really crystallise or unmix. VASP then calculated the cells in r²SCAN+rVV10 at one k-point, without spin. A cell counts as relaxed if no force is over 0.15 eV/Å. A learned potential proposes how the ions follow a strain or a field, and directions in which it slides are pinned. That can leave one cell's modulus a fifth too high. The moduli are Voigt's averages, an upper bound. Neighbours are counted within 1.32 times the cation's usual distance to its three nearest anions, and their means are over the cations. The mean bond length averages each kind of bond's median. The formation energy is from the elements' crystals and molecules, whose runs had their own cutoff and k-meshes, with no correction. The electrons' responses are plain r²SCAN's. The spectrum is of independent electrons on a finer mesh, with the empty bands raised by HSE06's shift. Tauc's line is fitted where α is 30,000 to 200,000 per cm, and no gap is given where it ends well below the cells' lowest transitions. The index is at 633 nm, from ε∞ in a finite field, with that spectrum's dispersion.", "check_against_measurements": {"summary": "Against measurements on dense films and bulk glasses of oxides and oxynitrides, this method's mean error, and its root-mean-square error in a change, were: density 1% low and 5% (45 cases); Young's modulus 18% low and 21% (29 cases); index 1% high and 3% (34 cases); dielectric constant κ 3% low and 37% (76 cases); Tauc gap 13% low and 23% (31 cases, and 1 with no value). Over amorphous materials of all sorts, they were 1% high and 2% for 50 bond lengths, and 1% high and 13% for 53 coordination numbers. No formation energy or thermal conductivity was compared.", "properties": {"density": {"bar": "met", "least_change_taken_as_resolved": "12%"}, "Young's modulus": {"bar": "missed, with an error in a change of 21% (23% among films), against a bar of 11% and 64% for predicting no change", "least_change_taken_as_resolved": "26%"}, "refractive index": {"bar": "missed, with an error in a change of 4.1% among films, against a bar of 3.5% and 19% for predicting no change", "least_change_taken_as_resolved": "7%"}, "dielectric constant κ": {"bar": "missed, with an error in a change of 37% (45% among films), against a bar of 15% and 90% for predicting no change", "least_change_taken_as_resolved": "45%"}, "Tauc gap": {"bar": "missed, with an error in a change of 23%, against a bar of 9% and 39% for predicting no change", "least_change_taken_as_resolved": "26%"}, "mean bond length": {"bar": "missed, with an error in a change of 2.7% among films, against a bar of 2% and 22% for predicting no change", "least_change_taken_as_resolved": "4%"}, "mean coordination number": {"bar": "missed, with an error in a change of 13% (15% among films), against a bar of 10% and 69% for predicting no change", "least_change_taken_as_resolved": "17%"}}}, "atoms_in_the_cell": {"N": 46, "O": 15, "Si": 35, "Zr": 7}, "density_g_per_cm3": 3.501, "youngs_modulus_gpa": 193.682, "mean_coordination": 4.381, "mean_bond_length_angstrom": 1.83, "formation_energy_ev_per_atom": -1.571, "static_dielectric_constant": 11.327, "refractive_index": 2.102, "tauc_gap_ev": 3.465, "bulk_modulus_gpa": 147.861, "shear_modulus_gpa": 75.557, "electronic_dielectric_constant": 4.242, "hse06_gap_between_levels_at_gamma_ev": 3.294, "failures": [], "structure_from_the_learned_potential": {"cubic_cell_side_angstrom": 10.596, "positions_angstrom": {"N": [[8.831, 9.129, 6.912], [7.132, 5.116, 10.253], [1.98, 10.547, 6.32], [9.507, 1.276, 7.238], [8.055, 2.77, 5.158], [2.577, 6.305, 7.552], [9.724, 1.98, 2.477], [0.371, 4.974, 7.665], [7.206, 1.236, 1.124], [4.449, 5.219, 9.363], [1.459, 6.478, 10.286], [3.694, 7.931, 9.359], [5.066, 3.079, 6.155], [4.434, 4.089, 3.476], [8.224, 6.723, 6.509], [0.77, 6.982, 5.423], [8.725, 6.716, 1.32], [6.694, 7.108, 2.935], [6.456, 8.686, 5.418], [8.445, 0.41, 4.319], [4.144, 10.072, 4.593], [6.84, 1.833, 7.321], [4.608, 8.659, 2.247], [8.833, 2.851, 9.21], [6.087, 7.409, 0.021], [1.194, 1.831, 0.467], [0.149, 1.208, 4.854], [8.023, 0.03, 9.274], [5.391, 6.629, 7.182], [9.006, 8.046, 4.043], [0.791, 8.392, 8.426], [2.182, 3.94, 8.864], [2.645, 4.68, 5.593], [0.559, 7.255, 2.348], [7.627, 9.326, 1.521], [4.449, 2.299, 8.965], [3.804, 7.278, 4.847], [10.534, 4.528, 1.307], [3.609, 0.916, 2.078], [1.351, 2.551, 6.843], [3.558, 3.466, 0.73], [5.776, 1.198, 3.601], [1.523, 9.296, 0.455], [3.072, 1.997, 4.739], [4.971, 5.711, 1.503], [6.577, 4.942, 5.327]], "O": [[4.755, 0.519, 6.83], [9.132, 5.691, 9.227], [2.4, 5.503, 2.158], [7.26, 4.464, 7.642], [4.013, 8.764, 6.89], [7.849, 4.225, 2.366], [0.786, 0.492, 8.999], [5.076, 10.084, 10.341], [6.261, 8.868, 8.366], [2.215, 8.967, 3.291], [9.788, 0.083, 0.462], [1.754, 2.899, 2.573], [8.495, 7.939, 9.334], [9.681, 5.527, 3.637], [0.078, 9.961, 2.685]], "Si": [[6.802, 3.344, 6.139], [6.832, 5.826, 6.71], [4.071, 6.529, 8.311], [5.585, 5.693, 10.496], [5.05, 7.853, 6.003], [3.74, 3.618, 9.595], [0.714, 0.202, 0.023], [9.161, 5.228, 2.117], [1.666, 1.48, 5.584], [3.739, 4.614, 2.01], [2.406, 6.443, 5.708], [3.725, 8.628, 3.687], [1.916, 8.139, 9.74], [8.1, 7.983, 2.469], [9.981, 0.583, 3.455], [8.116, 8.179, 5.576], [4.035, 1.009, 3.719], [5.108, 1.988, 7.53], [0.345, 2.86, 1.732], [3.836, 3.554, 4.991], [8.063, 6.659, 10.33], [1.57, 5.542, 8.842], [1.788, 4.142, 6.983], [5.523, 7.382, 1.746], [10.416, 6.974, 3.98], [9.189, 1.573, 5.564], [1.082, 5.933, 1.326], [3.574, 10.153, 6.229], [2.69, 2.142, 1.408], [8.175, 10.586, 0.469], [8.178, 1.482, 8.337], [1.128, 8.851, 2.12], [8.122, 4.354, 9.108], [5.223, 8.67, 9.64], [7.869, 9.163, 8.414]], "Zr": [[6.287, 5.171, 3.401], [0.232, 10.006, 7.298], [5.559, 10.592, 1.583], [0.339, 2.544, 8.677], [10.023, 6.885, 7.535], [7.668, 2.151, 2.886], [6.478, 0.243, 5.269]]}}, "structure_relaxed_by_dft": {"cubic_cell_side_angstrom": 10.593, "positions_angstrom": {"N": [[8.839, 9.123, 6.919], [7.124, 5.11, 10.271], [1.973, 10.534, 6.303], [9.509, 1.301, 7.237], [8.025, 2.743, 5.151], [2.582, 6.288, 7.547], [9.716, 1.973, 2.462], [0.366, 4.973, 7.679], [7.186, 1.247, 1.089], [4.447, 5.202, 9.353], [1.453, 6.477, 10.279], [3.694, 7.915, 9.349], [5.056, 3.079, 6.163], [4.438, 4.096, 3.485], [8.241, 6.721, 6.505], [0.782, 6.978, 5.415], [8.721, 6.717, 1.332], [6.687, 7.119, 2.922], [6.468, 8.688, 5.427], [8.452, 0.403, 4.309], [4.163, 10.066, 4.595], [6.828, 1.841, 7.334], [4.594, 8.673, 2.222], [8.841, 2.847, 9.23], [6.087, 7.405, 0.009], [1.199, 1.837, 0.458], [0.151, 1.226, 4.841], [8.032, 0.031, 9.261], [5.405, 6.616, 7.172], [9.004, 8.031, 4.045], [0.786, 8.388, 8.423], [2.161, 3.92, 8.904], [2.642, 4.677, 5.592], [0.562, 7.258, 2.347], [7.632, 9.337, 1.521], [4.415, 2.271, 8.971], [3.813, 7.277, 4.833], [10.523, 4.53, 1.302], [3.588, 0.907, 2.08], [1.369, 2.537, 6.851], [3.58, 3.456, 0.748], [5.776, 1.2, 3.578], [1.523, 9.292, 0.45], [3.074, 1.99, 4.734], [4.946, 5.731, 1.5], [6.599, 4.931, 5.334]], "O": [[4.743, 0.515, 6.833], [9.129, 5.686, 9.245], [2.39, 5.494, 2.155], [7.272, 4.464, 7.657], [4.009, 8.746, 6.878], [7.83, 4.231, 2.389], [0.793, 0.486, 8.987], [5.07, 10.089, 10.301], [6.27, 8.853, 8.358], [2.215, 8.982, 3.297], [9.79, 0.109, 0.444], [1.749, 2.902, 2.574], [8.491, 7.93, 9.335], [9.692, 5.515, 3.642], [0.084, 9.968, 2.672]], "Si": [[6.796, 3.335, 6.148], [6.856, 5.819, 6.712], [4.083, 6.517, 8.298], [5.574, 5.687, 10.496], [5.061, 7.845, 5.993], [3.734, 3.606, 9.606], [0.725, 0.199, 0.018], [9.152, 5.224, 2.123], [1.665, 1.479, 5.58], [3.738, 4.618, 2.018], [2.407, 6.438, 5.701], [3.729, 8.631, 3.674], [1.92, 8.134, 9.725], [8.1, 7.99, 2.469], [9.982, 0.584, 3.454], [8.123, 8.181, 5.577], [4.036, 1.006, 3.713], [5.097, 1.983, 7.536], [0.337, 2.865, 1.733], [3.828, 3.55, 4.994], [8.049, 6.661, 10.347], [1.584, 5.533, 8.841], [1.779, 4.133, 6.976], [5.515, 7.396, 1.738], [10.424, 6.971, 3.982], [9.186, 1.573, 5.56], [1.076, 5.939, 1.323], [3.569, 10.142, 6.224], [2.687, 2.142, 1.411], [8.177, 10.59, 0.461], [8.177, 1.492, 8.337], [1.132, 8.85, 2.117], [8.116, 4.346, 9.136], [5.217, 8.662, 9.619], [7.874, 9.161, 8.409]], "Zr": [[6.265, 5.204, 3.433], [0.232, 10.004, 7.298], [5.539, 0.027, 1.535], [0.347, 2.544, 8.699], [9.997, 6.87, 7.585], [7.669, 2.16, 2.866], [6.457, 0.252, 5.253]]}}, "run_times": ["melt and quench on the learned potential PET-MAD-S 1.6 (with VASP's single points, to correct its pressure), 6 runs (96 to 103 atoms): 3,158 to 8,153 s each on 4 vCPUs (AMD EPYC, Intel Xeon).", "r²SCAN+rVV10 relaxation in VASP, 6 runs (96 to 103 atoms): 211 to 403 s each on 16 vCPUs (AMD EPYC, Intel Xeon).", "r²SCAN response to a field in VASP, 4 runs (96 to 103 atoms): 657 to 2,074 s each on 16 vCPUs (AMD EPYC, Intel Xeon).", "r²SCAN+rVV10 force constants in VASP, 4 runs (96 to 103 atoms): 330 to 639 s each on 16 vCPUs (AMD EPYC, Intel Xeon).", "r²SCAN+rVV10 elastic constants in VASP, 6 runs (96 to 103 atoms): 476 to 1,659 s each on 16 vCPUs (AMD EPYC, Intel Xeon).", "HSE06 levels in VASP, 4 runs (96 to 103 atoms): 108 to 629 s each on 16 vCPUs (AMD EPYC, Intel Xeon).", "r²SCAN optical spectrum in VASP, 4 runs (96 to 103 atoms): 365 to 570 s each on 16 vCPUs (AMD EPYC, Intel Xeon)."]}